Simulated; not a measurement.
{"formula": "Rb2Zn3(SeO3)4", "space_group": "P2_1/c", "property": "the gap in a hybrid made for molecules, with unscreened exchange at long range", "method": {"name": "a long-range corrected hybrid, starting from the crystal as relaxed in r²SCAN", "program": "dft", "settings": {"hybrid": "CAM-B3LYP"}, "run_in": "CAM-B3LYP", "as_run": ["The DFT code calculated the crystal as relaxed in r²SCAN, with no atom moved, in CAM-B3LYP, which has 19% exact exchange at short range and 65% at long range, with parameters fitted to molecules."], "in_general": "CAM-B3LYP (Yanai et al., 2004) and LC-ωPBE (Vydrov and Scuseria, 2006) lack a crystal's screening. Spin–orbit coupling and zero-point motion are left out. Allowing for those, in our tests CAM-B3LYP's gaps were 1 to 3 eV too wide in semiconductors and main-group oxides, and LC-ωPBE's 4 to 5, reaching 5 and 7 with partly filled d shells. CAM-B3LYP was within about 1 eV in alkali halides and alkaline-earth fluorides. The DFT code gives the levels and the moments. Our own scripts find the band edges, taking levels between the k-mesh's points from a like hybrid of shorter range."}, "notes": ["The DFT code calculated the crystal as relaxed in r²SCAN, with no atom moved, in CAM-B3LYP, which has 19% exact exchange at short range and 65% at long range, with parameters fitted to molecules."], "structure": {"cell": {"a": 14.11, "b": 7.082, "c": 14.855, "beta": 94.82}, "sites": [["Rb", "4e", 0.0032, 0.1271, 0.3352], ["Rb", "4e", 0.4953, 0.6605, 0.1717], ["Zn", "4e", 0.1043, 0.1572, 0.0776], ["Zn", "4e", 0.2591, 0.1081, 0.7727], ["Zn", "4e", 0.3864, 0.118, 0.0799], ["Se", "4e", 0.1193, 0.6083, 0.404], ["Se", "4e", 0.2457, 0.5569, 0.7257], ["Se", "4e", 0.255, 0.0119, 0.5581], ["Se", "4e", 0.3841, 0.6705, 0.4064], ["O", "4e", 0.016, 0.7222, 0.3705], ["O", "4e", 0.0781, 0.0909, 0.9501], ["O", "4e", 0.1432, 0.0788, 0.5779], ["O", "4e", 0.1464, 0.532, 0.3008], ["O", "4e", 0.1752, 0.5602, 0.6268], ["O", "4e", 0.2057, 0.1396, 0.2767], ["O", "4e", 0.3005, 0.2109, 0.5146], ["O", "4e", 0.3104, 0.4956, 0.1647], ["O", "4e", 0.3547, 0.0142, 0.1972], ["O", "4e", 0.3715, 0.0458, 0.8566], ["O", "4e", 0.4067, 0.6196, 0.5176], ["O", "4e", 0.4927, 0.7427, 0.3773]], "relaxed_in": "r²SCAN", "starting_structure": "a measured one from the Crystallography Open Database"}, "values": {"band_gap_by_CAM-B3LYP_in_eV": 8.74}, "notes_on_the_results": {"notes": ["Band gap (CAM-B3LYP): 8.74 eV, indirect, from Γ to a point near k = (0.44, 0.32, 0.04). The least direct gap is 8.79 eV, at a point near k = (0.16, 0, −0.04). r²SCAN's own gap is 4.60 eV, and its least direct gap is 4.62 eV. Here k is in the reciprocal axes of the conventional cell."]}, "run_times": {"this_calculation": ["CAM-B3LYP single point (84 atoms, 4 k-points): 8.9 min on 32 vCPUs (AMD EPYC).", "The DFT code, double-range-separated hybrid single point with band energies (84 atoms, 4 k-points, bands at 3 k-points): 1.7 h on 32 vCPUs (AMD EPYC).", "Together these used 59 vCPU-hours."]}}